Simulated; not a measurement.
{"material": "monolayer GeSe on ZrC(100)", "family": "contacts to monolayer semiconductors", "design": {"channel": "GeSe", "contact": "ZrC", "face": null}, "system": "monolayer GeSe on ZrC(100)", "channel": "GeSe", "contact": "ZrC", "contact_structure": "rock salt", "contact_face": "(100)", "method": "One unstrained sheet on a slab of the contact, relaxed in r²SCAN+rVV10 by our DFT code, with 0.1 eV of Gaussian smearing, from a structure that the learned potential PET-MAD had chosen and relaxed. The free sheet's HSE06 band edges, with spin–orbit shifts from r²SCAN in VASP, are placed by the electrostatic potential at the sheet's innermost atoms. The values are the cells' weighted mean.", "check_against_measurements": {"summary": "Against published spectra of 18 monolayers on clean conductors (such as those of Bruix et al.), hole barriers were 0.20 eV off (root mean square, and 0.64 at worst), and the change from one channel to another 0.13 eV off, while three monolayer transistors' electron barriers (Xing et al. and Liu et al.) were 0.16 to 0.63 eV under the calculated ones. The change from one contact to another is much less sure: in those spectra it was 0.23 eV off, no better than predicting no change (0.20), and in devices, mostly of thicker flakes that were calculated as one sheet, it was 0.34 eV off against 0.42, a gain that rests on one laboratory's series, with only 5 of 14 large calculated changes measured at half their size or more. One more measured contact gave no result, as its relaxation didn't settle. A later comparison, with one spectrum each of MoSSe, WSSe, PtTe₂, phosphorene, arsenene and PbI₂ (such as that of Sakano et al.), was worse: their hole barriers were 0.38 eV off (0.73 for phosphorene), and a change of channel 0.41 eV, against 0.73 for predicting none. Beyond those, only the dichalcogenides of Mo and W, PtSe₂, InSe and GaSe were compared. The other properties, the metallic compounds and most of the other contacts weren't.", "properties": {"electron barrier": {"bar": "missed, with an error of 0.23 eV in a change of contact in spectra, against 0.20 for predicting no change, though it met the bar in devices and, over all the spectra, for a change of channel", "least_change_taken_as_resolved": "0.45 eV"}, "hole barrier": {"bar": "missed, with an error of 0.23 eV in a change of contact in spectra, against 0.20 for predicting no change, though it met the bar in devices and, over all the spectra, for a change of channel", "least_change_taken_as_resolved": "0.45 eV"}}, "failed": {"a barrier's change between two contacts, against spectra": "an error in a change of 0.23 eV, against a bar of 0.40 and 0.20 for predicting no change, though it beat that against devices"}}, "limits": "This is an ideal, clean and static contact to an undoped sheet, unlike a metal that is evaporated straight onto one. The free sheet's edges are moved rigidly, which leaves out the contact's screening of the gap and the mixing of their states. Barriers read from transistors can be far lower. Only pure Fe, Co and Ni have spin, and no charge density wave is looked for, though a contact's free top layer can relax into one. The sheet can shift one thin slab's work function by up to about 0.3 eV.", "caution": "Some of these results are doubtful; see the notes after them.", "definitions": "The electron barrier is the sheet's conduction edge less the Fermi level, and the hole barrier the Fermi level less its valence edge. The spacing is between the two facing planes of atoms. The work of separation parts the two without letting either relax.", "free_sheet": {"structure": "puckered", "lattice_A": [3.768, 4.628], "ionisation_energy_eV": 5.114, "electron_affinity_eV": 3.244}, "values": {"electron_barrier_eV": 1.086, "hole_barrier_eV": 0.785, "work_function_of_slab_underside_eV": 3.971, "vacuum_level_change_on_adding_sheet_eV": 0.471, "rigid_work_of_separation_J_per_m2": 0.871, "spacing_between_outer_planes_A": 2.946}, "cells": [{"contact_thickness": "4 planes", "contact_strains": [0.0015, -0.016], "area_A2": 87.2, "weight": 0.5, "values": {"electron_barrier_eV": 1.027, "hole_barrier_eV": 0.843, "work_function_of_slab_underside_eV": 3.907, "vacuum_level_change_on_adding_sheet_eV": 0.474, "rigid_work_of_separation_J_per_m2": 0.874, "spacing_between_outer_planes_A": 2.942}, "largest_force_eV_per_A": 0.017, "structure_from_learned_potential": {"cell_A": [[0.0, 4.628, 0.0], [-18.842, 0.0, 0.0], [0.0, 0.0, 26.805]], "symbols": ["Ge", "Ge", "Se", "Se", "Ge", "Ge", "Se", "Se", "Ge", "Ge", "Se", "Se", "Ge", "Ge", "Se", "Se", "Ge", "Ge", "Se", "Se", "Zr", "Zr", "Zr", "Zr", "Zr", "Zr", "Zr", "Zr", "C", "C", "C", "C", "C", "C", "C", "C", "Zr", "Zr", "Zr", "Zr", "Zr", "Zr", "Zr", "Zr", "C", "C", "C", "C", "C", "C", "C", "C", "Zr", "Zr", "Zr", "Zr", "Zr", "Zr", "Zr", "Zr", "C", "C", "C", "C", "C", "C", "C", "C", "Zr", "Zr", "Zr", "Zr", "Zr", "Zr", "Zr", "Zr", "C", "C", "C", "C", "C", "C", "C", "C"], "positions_A": [[-27.439, 3.312, 16.918], [-25.353, 5.615, 19.553], [-27.261, 3.864, 19.425], [-25.568, 6.233, 16.948], [-23.548, 2.91, 16.132], [-21.734, 5.618, 19.557], [-23.54, 3.991, 19.354], [-21.522, 6.241, 16.952], [-19.649, 3.315, 16.908], [-17.918, 5.489, 19.714], [-19.82, 3.871, 19.419], [-17.877, 6.094, 17.24], [-15.912, 3.077, 17.061], [-14.121, 5.371, 19.806], [-16.028, 3.717, 19.507], [-14.121, 5.91, 17.345], [-12.324, 3.073, 17.061], [-10.328, 5.482, 19.717], [-12.212, 3.713, 19.505], [-10.366, 6.086, 17.244], [-2.297, 2.307, 14.014], [0.005, -0.005, 14.031], [-7.122, 2.308, 14.014], [-4.711, 0.025, 13.989], [-11.781, 2.321, 14.006], [-9.426, -0.004, 14.032], [-16.482, 2.32, 14.005], [-14.132, 0.01, 14.024], [-0.005, 2.313, 14.027], [-16.483, 0.017, 13.996], [-4.708, 2.298, 14.144], [-2.351, -0.031, 13.98], [-9.41, 2.312, 14.027], [-7.061, -0.032, 13.98], [-14.127, 2.33, 14.016], [-11.772, 0.017, 13.996], [-2.355, 0.0, 11.703], [0.0, 2.314, 11.703], [-7.066, 0.0, 11.703], [-4.71, 2.314, 11.703], [-11.776, 0.0, 11.703], [-9.421, 2.314, 11.703], [-16.486, 0.0, 11.703], [-14.131, 2.314, 11.703], [-18.842, 0.0, 11.74], [-16.486, 2.314, 11.74], [-4.71, 0.0, 11.74], [-2.355, 2.314, 11.74], [-9.421, 0.0, 11.74], [-7.066, 2.314, 11.74], [-14.131, 0.0, 11.74], [-11.776, 2.314, 11.74], [-2.355, 2.314, 9.375], [0.0, 0.0, 9.375], [-7.066, 2.314, 9.375], [-4.71, 0.0, 9.375], [-11.776, 2.314, 9.375], [-9.421, 0.0, 9.375], [-16.486, 2.314, 9.375], [-14.131, 0.0, 9.375], [-18.842, 2.314, 9.338], [-16.486, 0.0, 9.338], [-4.71, 2.314, 9.338], [-2.355, 0.0, 9.338], [-9.421, 2.314, 9.338], [-7.066, 0.0, 9.338], [-14.131, 2.314, 9.338], [-11.776, 0.0, 9.338], [-2.355, 0.0, 7.071], [0.0, 2.314, 7.071], [-7.066, 0.0, 7.071], [-4.71, 2.314, 7.071], [-11.776, 0.0, 7.071], [-9.421, 2.314, 7.071], [-16.486, 0.0, 7.071], [-14.131, 2.314, 7.071], [0.0, 0.0, 7.0], [-16.486, 2.314, 7.0], [-4.71, 0.0, 7.0], [-2.355, 2.314, 7.0], [-9.421, 0.0, 7.0], [-7.066, 2.314, 7.0], [-14.131, 0.0, 7.0], [-11.776, 2.314, 7.0]]}, "structure_after_dft": {"cell_A": [[0.0, 4.628, 0.0], [-18.842, 0.0, 0.0], [0.0, 0.0, 26.805]], "symbols": ["Ge", "Ge", "Se", "Se", "Ge", "Ge", "Se", "Se", "Ge", "Ge", "Se", "Se", "Ge", "Ge", "Se", "Se", "Ge", "Ge", "Se", "Se", "Zr", "Zr", "Zr", "Zr", "Zr", "Zr", "Zr", "Zr", "C", "C", "C", "C", "C", "C", "C", "C", "Zr", "Zr", "Zr", "Zr", "Zr", "Zr", "Zr", "Zr", "C", "C", "C", "C", "C", "C", "C", "C", "Zr", "Zr", "Zr", "Zr", "Zr", "Zr", "Zr", "Zr", "C", "C", "C", "C", "C", "C", "C", "C", "Zr", "Zr", "Zr", "Zr", "Zr", "Zr", "Zr", "Zr", "C", "C", "C", "C", "C", "C", "C", "C"], "positions_A": [[-27.442, 3.287, 16.886], [-25.34, 5.614, 19.521], [-27.242, 3.887, 19.4], [-25.571, 6.189, 16.91], [-23.547, 2.941, 16.177], [-21.739, 5.616, 19.518], [-23.539, 3.965, 19.279], [-21.513, 6.196, 16.907], [-19.64, 3.29, 16.877], [-17.934, 5.534, 19.674], [-19.837, 3.891, 19.392], [-17.827, 6.105, 17.185], [-15.907, 3.168, 17.118], [-14.119, 5.452, 19.8], [-16.043, 3.774, 19.572], [-14.119, 5.974, 17.334], [-12.326, 3.162, 17.12], [-10.304, 5.528, 19.682], [-12.197, 3.771, 19.572], [-10.409, 6.098, 17.194], [-2.326, 2.306, 14.021], [0.002, -0.007, 14.042], [-7.094, 2.307, 14.022], [-4.71, 0.018, 13.996], [-11.777, 2.318, 14.019], [-9.423, -0.007, 14.043], [-16.486, 2.318, 14.019], [-14.131, 0.007, 14.036], [-0.006, 2.306, 14.031], [-16.487, 0.007, 14.022], [-4.71, 2.294, 14.122], [-2.35, -0.041, 14.0], [-9.415, 2.306, 14.032], [-7.071, -0.04, 14.0], [-14.131, 2.329, 14.035], [-11.776, 0.008, 14.022], [-2.355, 0.0, 11.711], [0.0, 2.314, 11.711], [-7.066, 0.0, 11.711], [-4.71, 2.314, 11.711], [-11.776, 0.0, 11.711], [-9.421, 2.314, 11.711], [-16.486, 0.0, 11.711], [-14.131, 2.314, 11.711], [-18.842, 0.0, 11.733], [-16.486, 2.314, 11.733], [-4.71, 0.0, 11.733], [-2.355, 2.314, 11.733], [-9.421, 0.0, 11.733], [-7.066, 2.314, 11.733], [-14.131, 0.0, 11.733], [-11.776, 2.314, 11.733], [-2.355, 2.314, 9.376], [0.0, 0.0, 9.376], [-7.066, 2.314, 9.376], [-4.71, 0.0, 9.376], [-11.776, 2.314, 9.376], [-9.421, 0.0, 9.376], [-16.486, 2.314, 9.376], [-14.131, 0.0, 9.376], [-18.842, 2.314, 9.348], [-16.486, 0.0, 9.348], [-4.71, 2.314, 9.348], [-2.355, 0.0, 9.348], [-9.421, 2.314, 9.348], [-7.066, 0.0, 9.348], [-14.131, 2.314, 9.348], [-11.776, 0.0, 9.348], [-2.355, 0.0, 7.084], [0.0, 2.314, 7.084], [-7.066, 0.0, 7.084], [-4.71, 2.314, 7.084], [-11.776, 0.0, 7.084], [-9.421, 2.314, 7.084], [-16.486, 0.0, 7.084], [-14.131, 2.314, 7.084], [0.0, 0.0, 7.033], [-16.486, 2.314, 7.033], [-4.71, 0.0, 7.033], [-2.355, 2.314, 7.033], [-9.421, 0.0, 7.033], [-7.066, 2.314, 7.033], [-14.131, 0.0, 7.033], [-11.776, 2.314, 7.033]]}}, {"contact_thickness": "5 planes", "contact_strains": [0.0015, -0.016], "area_A2": 87.2, "weight": 0.5, "values": {"electron_barrier_eV": 1.144, "hole_barrier_eV": 0.726, "work_function_of_slab_underside_eV": 4.034, "vacuum_level_change_on_adding_sheet_eV": 0.468, "rigid_work_of_separation_J_per_m2": 0.868, "spacing_between_outer_planes_A": 2.95}, "largest_force_eV_per_A": 0.015, "structure_from_learned_potential": {"cell_A": [[0.0, 4.628, 0.0], [-18.842, 0.0, 0.0], [0.0, 0.0, 29.19]], "symbols": ["Ge", "Ge", "Se", "Se", "Ge", "Ge", "Se", "Se", "Ge", "Ge", "Se", "Se", "Ge", "Ge", "Se", "Se", "Ge", "Ge", "Se", "Se", "Zr", "Zr", "Zr", "Zr", "Zr", "Zr", "Zr", "Zr", "C", "C", "C", "C", "C", "C", "C", "C", "Zr", "Zr", "Zr", "Zr", "Zr", "Zr", "Zr", "Zr", "C", "C", "C", "C", "C", "C", "C", "C", "Zr", "Zr", "Zr", "Zr", "Zr", "Zr", "Zr", "Zr", "C", "C", "C", "C", "C", "C", "C", "C", "Zr", "Zr", "Zr", "Zr", "Zr", "Zr", "Zr", "Zr", "C", "C", "C", "C", "C", "C", "C", "C", "Zr", "Zr", "Zr", "Zr", "Zr", "Zr", "Zr", "Zr", "C", "C", "C", "C", "C", "C", "C", "C"], "positions_A": [[-19.666, 3.328, 19.282], [-17.943, 5.512, 22.093], [-19.843, 3.89, 21.79], [-17.893, 6.112, 19.618], [-15.938, 3.11, 19.447], [-14.148, 5.41, 22.19], [-16.051, 3.746, 21.894], [-14.143, 5.947, 19.731], [-12.353, 3.123, 19.448], [-10.351, 5.526, 22.083], [-12.234, 3.754, 21.896], [-10.396, 6.128, 19.608], [-8.618, 3.347, 19.281], [-6.532, 5.645, 21.919], [-8.444, 3.903, 21.788], [-6.751, 6.268, 19.317], [-4.716, 2.921, 18.5], [-2.912, 5.641, 21.924], [-4.722, 4.017, 21.723], [-2.696, 6.25, 19.323], [-2.299, 2.308, 16.38], [0.004, -0.005, 16.396], [-7.122, 2.308, 16.38], [-4.711, 0.026, 16.353], [-11.782, 2.32, 16.372], [-9.427, -0.004, 16.396], [-16.482, 2.32, 16.372], [-14.132, 0.008, 16.388], [-0.005, 2.312, 16.4], [-16.483, 0.017, 16.369], [-4.71, 2.3, 16.518], [-2.351, -0.029, 16.352], [-9.41, 2.312, 16.397], [-7.06, -0.029, 16.353], [-14.127, 2.329, 16.389], [-11.771, 0.015, 16.369], [-2.355, 0.0, 14.069], [0.0, 2.314, 14.069], [-7.066, 0.0, 14.069], [-4.71, 2.314, 14.069], [-11.776, 0.0, 14.069], [-9.421, 2.314, 14.069], [-16.486, 0.0, 14.069], [-14.131, 2.314, 14.069], [-18.842, 0.0, 14.109], [-16.486, 2.314, 14.109], [-4.71, 0.0, 14.109], [-2.355, 2.314, 14.109], [-9.421, 0.0, 14.109], [-7.066, 2.314, 14.109], [-14.131, 0.0, 14.109], [-11.776, 2.314, 14.109], [-2.355, 2.314, 11.718], [0.0, 0.0, 11.718], [-7.066, 2.314, 11.718], [-4.71, 0.0, 11.718], [-11.776, 2.314, 11.718], [-9.421, 0.0, 11.718], [-16.486, 2.314, 11.718], [-14.131, 0.0, 11.718], [-18.842, 2.314, 11.716], [-16.486, 0.0, 11.716], [-4.71, 2.314, 11.716], [-2.355, 0.0, 11.716], [-9.421, 2.314, 11.716], [-7.066, 0.0, 11.716], [-14.131, 2.314, 11.716], [-11.776, 0.0, 11.716], [-2.355, 0.0, 9.382], [0.0, 2.314, 9.382], [-7.066, 0.0, 9.382], [-4.71, 2.314, 9.382], [-11.776, 0.0, 9.382], [-9.421, 2.314, 9.382], [-16.486, 0.0, 9.382], [-14.131, 2.314, 9.382], [0.0, 0.0, 9.347], [-16.486, 2.314, 9.347], [-4.71, 0.0, 9.347], [-2.355, 2.314, 9.347], [-9.421, 0.0, 9.347], [-7.066, 2.314, 9.347], [-14.131, 0.0, 9.347], [-11.776, 2.314, 9.347], [-2.355, 2.314, 7.077], [0.0, 0.0, 7.077], [-7.066, 2.314, 7.077], [-4.71, 0.0, 7.077], [-11.776, 2.314, 7.077], [-9.421, 0.0, 7.077], [-16.486, 2.314, 7.077], [-14.131, 0.0, 7.077], [0.0, 2.314, 7.0], [-16.486, 0.0, 7.0], [-4.71, 2.314, 7.0], [-2.355, 0.0, 7.0], [-9.421, 2.314, 7.0], [-7.066, 0.0, 7.0], [-14.131, 2.314, 7.0], [-11.776, 0.0, 7.0]]}, "structure_after_dft": {"cell_A": [[0.0, 4.628, 0.0], [-18.842, 0.0, 0.0], [0.0, 0.0, 29.19]], "symbols": ["Ge", "Ge", "Se", "Se", "Ge", "Ge", "Se", "Se", "Ge", "Ge", "Se", "Se", "Ge", "Ge", "Se", "Se", "Ge", "Ge", "Se", "Se", "Zr", "Zr", "Zr", "Zr", "Zr", "Zr", "Zr", "Zr", "C", "C", "C", "C", "C", "C", "C", "C", "Zr", "Zr", "Zr", "Zr", "Zr", "Zr", "Zr", "Zr", "C", "C", "C", "C", "C", "C", "C", "C", "Zr", "Zr", "Zr", "Zr", "Zr", "Zr", "Zr", "Zr", "C", "C", "C", "C", "C", "C", "C", "C", "Zr", "Zr", "Zr", "Zr", "Zr", "Zr", "Zr", "Zr", "C", "C", "C", "C", "C", "C", "C", "C", "Zr", "Zr", "Zr", "Zr", "Zr", "Zr", "Zr", "Zr", "C", "C", "C", "C", "C", "C", "C", "C"], "positions_A": [[-19.658, 3.306, 19.256], [-17.957, 5.556, 22.055], [-19.857, 3.908, 21.767], [-17.845, 6.124, 19.566], [-15.934, 3.196, 19.499], [-14.142, 5.485, 22.184], [-16.064, 3.803, 21.956], [-14.142, 6.009, 19.718], [-12.356, 3.201, 19.497], [-10.327, 5.561, 22.048], [-12.218, 3.806, 21.955], [-10.441, 6.131, 19.556], [-8.624, 3.31, 19.248], [-6.522, 5.634, 21.886], [-8.428, 3.913, 21.759], [-6.751, 6.212, 19.277], [-4.715, 2.955, 18.552], [-2.919, 5.632, 21.89], [-4.722, 3.983, 21.648], [-2.687, 6.205, 19.28], [-2.329, 2.307, 16.386], [0.001, -0.007, 16.407], [-7.092, 2.307, 16.386], [-4.71, 0.019, 16.357], [-11.776, 2.317, 16.384], [-9.422, -0.007, 16.406], [-16.486, 2.318, 16.384], [-14.131, 0.006, 16.4], [-0.005, 2.307, 16.399], [-16.486, 0.006, 16.39], [-4.711, 2.297, 16.493], [-2.349, -0.038, 16.366], [-9.416, 2.307, 16.398], [-7.072, -0.038, 16.366], [-14.131, 2.326, 16.404], [-11.776, 0.005, 16.39], [-2.355, 0.0, 14.074], [0.0, 2.314, 14.074], [-7.066, 0.0, 14.074], [-4.71, 2.314, 14.074], [-11.776, 0.0, 14.074], [-9.421, 2.314, 14.074], [-16.486, 0.0, 14.074], [-14.131, 2.314, 14.074], [-18.842, 0.0, 14.104], [-16.486, 2.314, 14.104], [-4.71, 0.0, 14.104], [-2.355, 2.314, 14.104], [-9.421, 0.0, 14.104], [-7.066, 2.314, 14.104], [-14.131, 0.0, 14.104], [-11.776, 2.314, 14.104], [-2.355, 2.314, 11.728], [0.0, 0.0, 11.728], [-7.066, 2.314, 11.728], [-4.71, 0.0, 11.728], [-11.776, 2.314, 11.728], [-9.421, 0.0, 11.728], [-16.486, 2.314, 11.728], [-14.131, 0.0, 11.728], [-18.842, 2.314, 11.723], [-16.486, 0.0, 11.723], [-4.71, 2.314, 11.723], [-2.355, 0.0, 11.723], [-9.421, 2.314, 11.723], [-7.066, 0.0, 11.723], [-14.131, 2.314, 11.723], [-11.776, 0.0, 11.723], [-2.355, 0.0, 9.382], [0.0, 2.314, 9.382], [-7.066, 0.0, 9.382], [-4.71, 2.314, 9.382], [-11.776, 0.0, 9.382], [-9.421, 2.314, 9.382], [-16.486, 0.0, 9.382], [-14.131, 2.314, 9.382], [0.0, 0.0, 9.351], [-16.486, 2.314, 9.351], [-4.71, 0.0, 9.351], [-2.355, 2.314, 9.351], [-9.421, 0.0, 9.351], [-7.066, 2.314, 9.351], [-14.131, 0.0, 9.351], [-11.776, 2.314, 9.351], [-2.355, 2.314, 7.09], [0.0, 0.0, 7.09], [-7.066, 2.314, 7.09], [-4.71, 0.0, 7.09], [-11.776, 2.314, 7.09], [-9.421, 0.0, 7.09], [-16.486, 2.314, 7.09], [-14.131, 0.0, 7.09], [0.0, 2.314, 7.035], [-16.486, 0.0, 7.035], [-4.71, 2.314, 7.035], [-2.355, 0.0, 7.035], [-9.421, 2.314, 7.035], [-7.066, 0.0, 7.035], [-14.131, 2.314, 7.035], [-11.776, 0.0, 7.035]]}}], "notes_on_the_results": {"notes": ["in the first cell, the atoms of the sheet's lowest plane lie from 2.15 to 3.31 Å over the contact's top plane, and the barriers are means over places that differ by up to 0.40 eV", "in the second cell, the atoms of the sheet's lowest plane lie from 2.16 to 3.32 Å over the contact's top plane, and the barriers are means over places that differ by up to 0.38 eV", "a bond in the sheet has changed by over 10%, so the barriers only say where the free sheet's edges would lie"]}, "run_times": ["starting structure from the learned potential PET-MAD, 2 runs (84 to 100 atoms): 47 to 51 s each on 16 vCPUs (AMD EPYC, Intel Xeon).", "r²SCAN+rVV10 relaxation in our DFT code (84 atoms): 514 s on 16 vCPUs (AMD EPYC).", "r²SCAN+rVV10 single point in our DFT code, 2 runs (84 to 100 atoms): 127 to 128 s each on 60 vCPUs (AMD EPYC).", "r²SCAN+rVV10 single points on the whole and its two parts in our DFT code (84 atoms): 404 s on 16 vCPUs (Intel Xeon).", "r²SCAN+rVV10 relaxation in our DFT code (100 atoms): 206 s on 60 vCPUs (AMD EPYC).", "r²SCAN+rVV10 single points on the whole and its two parts in our DFT code (100 atoms): 284 s on 60 vCPUs (AMD EPYC)."]}